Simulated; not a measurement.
{"formula": "Si5O(PO4)6", "space_group": "R-3", "property": "orbital make-up of the electronic states", "method": {"name": "r²SCAN, with Löwdin's projections of the states", "program": "our DFT code", "known_error": "In our tests on 61 crystals, our DFT code and VASP agreed within 0.05 eV on a centre and 1 point on a share nine times in ten, but another choice of orbitals often changes a share by 10 to 60% of itself, and typically moves a centre by 0.1 eV, or by 0.3 for an early metal's d and 0.7 for a metal's p."}, "notes": ["Our DFT code projects the states on free atoms' orbitals, made orthogonal by Löwdin's method, and our own script averages over energy, so counts and shares are approximate.", "A shell's centre is the mean energy of the middle 80% of its filled states, over all its element's atoms, and its marks are the means around their 10% and 90% points. Its count includes its share of the bonds, so a formally empty shell has one too.", "What a shell has below the lowest energy that is counted, as in the 2s bands of N, O and F, is left out, so its count can be short.", "Energies are from the valence-band top, and states are counted down to −12 eV. A shell may have gaps between its marks, so its centre is a mean and needn't be a level. Weight in a distant band can pull a mark far out, and the centre too.", "The shares of the highest filled and the lowest empty state are means over any states that are degenerate with them. Those within 0.3 eV can differ, since a flatter band nearby can outweigh that state.", "The remaining notes are on the crystal's structure and ground state.", "The gap in r²SCAN is typically 20 to 30% too narrow, by our tests."], "caution": "Some of these results are doubtful; see the notes after them.", "structure": {"cell": {"a": 7.868, "c": 24.196}, "sites": [["Si", "3a", 0, 0, 0], ["Si", "6c", 0, 0, 0.1799], ["Si", "6c", 0, 0, 0.4342], ["P", "18f", 0.0191, 0.2856, 0.9075], ["O", "3b", 0, 0, 0.5], ["O", "18f", 0.0206, 0.8188, 0.4101], ["O", "18f", 0.0647, 0.2092, 0.9593], ["O", "18f", 0.0804, 0.8742, 0.7783], ["O", "18f", 0.0828, 0.87, 0.1374]], "relaxed_in": "r²SCAN", "starting_structure": "a calculated one from the Materials Project"}, "values": {"filled_shells": {"Si 3p": {"electrons_per_atom": 1.0, "centre_eV": -6.73, "lower_mark_eV": -9.3, "upper_mark_eV": -3.3}, "P 3p": {"electrons_per_atom": 1.1, "centre_eV": -5.91, "lower_mark_eV": -8.6, "upper_mark_eV": -2.4}, "O 2p": {"electrons_per_atom": 5.1, "centre_eV": -3.35, "lower_mark_eV": -8.1, "upper_mark_eV": -0.7}}, "shares_within_0.3_eV_of_the_valence_band_top_percent": {"O 2p": 98, "the rest": 2}, "shares_within_0.3_eV_of_the_conduction_band_bottom_percent": {"O 2p": 5, "Si 3p": 3, "P 3p": 3, "the rest": 90}, "shares_of_the_highest_filled_state_percent": {"O 2p": 98, "the rest": 1}, "shares_of_the_lowest_empty_state_percent": {"O 2p": 4, "P 3p": 2, "the rest": 94}}, "ground_state": {"method": "r²SCAN", "program": "our DFT code", "energy_above_hull_meV_per_atom": 0, "magnetic_order": "none"}, "notes_on_the_results": {"notes": ["The rest of the states lies in shells that aren't named, such as most elements' outer s, or in no orbital, as between the atoms. At the conduction-band bottom it is so large that the named shells are a poor description."]}, "run_times": {"this_property": ["Our DFT code, r²SCAN single point with density of states (36 atoms, 4×4×4 k-mesh, 9×9×9 k-mesh for the density of states): 49 s on 16 vCPUs (AMD EPYC)."]}}